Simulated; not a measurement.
{"formula": "CuInS2", "space_group": "P-4m2", "property": "point defect", "of": {"defect": "Sn on In's site"}, "method": {"name": "r²SCAN supercell at one k-point, searched from several starting structures in PBEsol, corrected for its size, and set against HSE06's band edges, with the energies of the states that are stable or nearly so from a larger supercell of 96 atoms", "program": "VASP 6.6.1, with our DFT code for the band edges and the permittivity, and pydefect 0.10.1 for the correction", "known_error": "Twenty donors' levels were 0.15 eV from measured ones on average, but the seven deeper than 0.1 eV were 0.4 off and the worst 1.4; formation energies were 0.5 eV off for Schottky and Frenkel pairs, nearly all in halides, and a like calculation of neutral oxygen vacancies was 0.8 eV off; those tests had no larger supercell."}, "notes": ["Only the nearest neighbours are listed, so longer bonds may be left out.", "The remaining notes are on the crystal's structure and ground state.", "r²SCAN puts Cu's and Ag's filled d levels too high, so such a compound's gap is typically 0.6 to 1.1 eV too narrow, and can close."], "caution": "Some of these results are doubtful; see the notes after them.", "structure": {"cell": {"a": 3.932, "c": 5.49}, "sites": [["Cu", "1a", 0, 0, 0], ["In", "1c", 0.5, 0.5, 0.5], ["S", "2g", 0, 0.5, 0.2222]], "relaxed_in": "r²SCAN", "starting_structure": "a calculated one from the Open Quantum Materials Database"}, "values": {"host_band_gap_eV": 1.12, "stable_charges": [1, 0], "transition_levels": [{"charges": "+1/0", "above_valence_band_eV": 1.1, "below_conduction_band_eV": 0.02}], "formation_energy_with_fermi_level_at_valence_band_top_eV": {"+1": -0.3, "0": 0.8, "-1": 2.17}, "formation_energy_with_fermi_level_in_mid_gap_eV": 0.26, "growth_for_these_energies": {"favours_the_defect": "most", "chemical_potentials_from_elements_at_0_K_eV": {"Sn": -0.14, "In": -0.89}, "in_equilibrium_with": ["solid SnS from the Materials Project", "solid Cu₃SnS₄ from Alexandria"]}, "unpaired_electrons": {"+1": 0, "0": 1}}, "ground_state": {"method": "r²SCAN", "program": "our DFT code", "energy_above_hull_meV_per_atom": 0, "magnetic_order": "none"}, "notes_on_the_results": {"notes": ["Charges from +1 to −1 were calculated, in a supercell of 48 atoms whose images lie 10.4 Å apart. There, at one mean-value k-point, away from Γ, VASP relaxed ten defect structures with PBEsol, and then, with r²SCAN, the best at each charge that the defect held. A relaxation stops, often at its first step in the second functional, once it is predicted to gain under 4 meV more in the first or 8 meV in the second, and that gain is counted. One that runs out of steps may have up to 50 meV left. The size correction (after Kumagai and Oba) uses a static permittivity of 11.7 to 12.3 by axis. Across a direct gap of only 0.32 eV that permittivity may be too large, and so the correction too small.", "Aligned by the mean electrostatic potential, HSE06's valence-band top lies 0.68 eV below r²SCAN's, and its conduction-band bottom 0.10 eV above r²SCAN's, whose gap is 0.34 eV with the supercell's settings. Unless it is said below, a deep level stays put while those edges move, so its depth changes by that edge's shift.", "With r²SCAN, VASP also relaxed the states that are stable or nearly so in a larger supercell, of 96 atoms whose images lie 13.5 Å apart, and corrected them likewise. That changed their energies by −0.01 eV at +1, −0.02 eV at 0 and −0.02 eV at −1. The results include those changes, while the structures and any other state's energy are the first cell's. Counting from the valence-band top, the first cell alone gave (+1/0) at 1.11 eV.", "No negative state was found to be stable in the gap (though the crossing (0/−1) lies only 0.25 eV inside the conduction band).", "At a charge of +1, it has 4 S at 2.46 Å, where In had 4 S at 2.49 Å. At a charge of 0, with one unpaired electron and 76% of the atoms' spin on one Sn and four S, it has 4 S at 2.61 Å, where In had 4 S at 2.49 Å.", "These further numbers aren't settled. At a charge of 0 the search for a trapped electron found one that is bound by 0.15 eV, but only 21% of it lies on its leading atom. The distortion that traps the electron costs 0.29 eV, so that its light would peak at 0.68 eV.", "With the Fermi level less than 0.30 eV above the valence-band top its energy is below zero, so it would form until it had pushed the Fermi level back.", "Another form of this crystal is 1 meV per atom lower, so this one may be unstable to a distortion that this supercell can't hold."]}, "run_times": {"this_property": ["Our DFT code, r²SCAN single point (4 atoms, 96 k-points): 11 s on 4 vCPUs (AMD EPYC 7R43).", "Our DFT code, HSE06 single point with band energies (4 atoms, 245 k-points, bands at 4 k-points): 37 s on 16 vCPUs (AMD EPYC).", "Our DFT code, r²SCAN single point with band energies (4 atoms, 216 k-points, bands at 4 k-points): 7 s on 4 vCPUs (AMD EPYC).", "Our DFT code, r²SCAN DFPT Γ-point phonons, permittivity and Born charges with their ground state (4 atoms, 490 k-points, 5,415-point k-mesh for the density and further k-points of its own for the field's response): 2.0 min on 4 vCPUs (Intel Xeon Platinum 8488C).", "pydefect, finite-size charge corrections, 15 runs: 2 to 4 s each on 4 vCPUs (Intel Xeon), summing to 37 s.", "Its runs, timed or not, include those on the perfect crystal, and any on an element, but not those behind its hull of competing phases."]}}